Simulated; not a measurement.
{"formula": "V2Ir3Pt3", "space_group": "P-6m2", "property": "magnetocrystalline anisotropy and orbital moments", "method": {"name": "r²SCAN with spin–orbit coupling, in the projected form, by second variation, summed by tetrahedra", "program": "dft", "known_error": "On 20 ferromagnetic metals in our tests, given their measured structures and orders, it had the measured easy direction for 16 and the anisotropy constant within a factor of two for 10, but another order can reverse its sign. r²SCAN has no unique form for spins that can tilt. On 60 random magnets with small cells, in the DFT code but with smearing, older PAW data and coarser k-meshes, the spin–orbit part in its multicollinear form, which we trust less, differed from the projected form's by a median of 21%, and had the other sign for 6. In the projected form, second variation came within 10% of self-consistent runs for 56 of the 58 of those that had both."}, "notes": ["The anisotropy is for 0 K, and includes the dipolar energy. We haven't tested the orbital moments against measurements.", "An element's sites are numbered as they come in the structure.", "The remaining notes are on the crystal's structure and ground state.", "r²SCAN can give a metal moments that are too large, or that the real one lacks, and can choose the wrong order."], "caution": "Some of these results are doubtful; see the notes after them.", "values": {"anisotropy_constant_MJ_per_m3": -0.045, "anisotropy_energy_meV_per_magnetic_atom": -0.032, "easy_plane_at_right_angles_to": "c", "direction_is_clear_of_the_k_point_error": false, "spin_magnetisation_T": 0.07, "orbital_moments_μB": {"spins along c": {"V1": -0.005, "V2": 0.012, "Ir": 0.019, "Pt": 0.014}, "spins along a": {"V1": 0.033, "V2": 0.007, "Ir": 0.016, "Pt": 0.009}}}, "structure": {"cell": {"a": 5.482, "c": 4.363}, "sites": [["V", "1a", 0, 0, 0], ["V", "1d", "1/3", "2/3", 0.5], ["Ir", "3j", 0.4984, 0.5016, 0], ["Pt", "3k", 0.834, 0.166, 0.5]], "relaxed_in": "r²SCAN", "starting_structure": "a calculated one from the Open Quantum Materials Database"}, "ground_state": {"method": "r²SCAN", "program": "dft", "energy_above_hull_meV_per_atom": 73, "magnetic_order": "ferromagnetic", "kind_of_order_is_decided_in_this_method": false}, "notes_on_the_results": {"notes": ["Spin–orbit coupling is added to the collinear state by second variation. In r²SCAN the spin moments within atomic spheres are V1 0.78, V2 0.12, Ir −0.08 μB.", "The spins come out lying in the plane at right angles to c. Along c they cost 0.032 meV per magnetic atom more, so K = −0.045 MJ/m³, to within about 0.151 from the k-points and how they are summed. K is too near its error, so which direction is easier isn't settled.", "In meV per magnetic atom, the energy along a less that along c is made of −0.142 from spin–orbit coupling in second variation with smearing, +0.109 from removing the smearing and +0.001 from the dipolar fields between the atoms (without a sample's shape). Half the change in each element's spin–orbit energy is V +0.059, Ir −0.510, Pt +0.175. That splits what two elements cause together equally between them, and would add up to the first part if second order were exact. Here the shares add up to −0.276, which is far from it, so they are at best a rough guide to which element causes the anisotropy.", "Orbital moments are means over a site's atoms, projected on orthogonalised (Löwdin) atomic orbitals, in second variation, and positive where parallel to the atom's spin.", "The anisotropy field 2|K|/M would be 1.67 T, but no field, magnetic hardness or energy product is given as a value, since K's sign isn't settled.", "The elements' parts nearly cancel, so second variation may be far off a self-consistent result.", "The dipolar part is summed over the spin density of the run without spin–orbit coupling. It leaves out each atom's field on itself, taking an atom to be all the points that lie nearest to it.", "In its projected form, r²SCAN sees the spin density only along the direction that is being tested, so a tilt of the spins away from that direction has no exchange field.", "By the DFT code's own check, second variation's spin–orbit part may be off even in sign, through terms of higher order in the coupling or too coarse a k-mesh.", "The finest k-mesh has 11,907 points. The directions' energies are summed on it by tetrahedra, which have no smearing but converge more slowly with the k-mesh. The density, the spin and orbital moments and the elements' shares have a Gaussian smearing of 0.1 eV. The PAW data and the cutoff, of 627 eV, are the defaults of the DFT code.", "The remaining notes are on the crystal's structure and ground state.", "The magnetic order is undecided, since the lowest states are too close to rank with confidence."]}, "run_times": {"this_property": ["r²SCAN single point (8 atoms, 441 k-points, spin-polarised): 43 s on 4 vCPUs (Intel Xeon).", "NumPy and SciPy, dipolar sum over the spin density: 5 s on 4 vCPUs (Intel Xeon).", "r²SCAN single point with force-theorem magnetic anisotropy, continued from the converged state, 2 runs (8 atoms, 441 k-points, spin-polarised): 8.1 min (3,528-point k-mesh for the non-self-consistent bands) and 19 min (11,907-point k-mesh for the non-self-consistent bands) on 4 vCPUs (Intel Xeon).", "Together these used 1.8 vCPU-hours."]}}